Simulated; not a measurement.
{"formula": "Ag4P2S7", "space_group": "C2/c", "property": "point defect", "of": {"defect": "Cl on S's site", "site": ["S", "8f", 0.0047, 0.3654, 0.5993]}, "method": {"name": "r²SCAN supercell at one k-point, searched from several starting structures in PBEsol, corrected for its size, and set against HSE06's band edges", "program": "VASP 6.6.1, with our DFT code for the band edges and the permittivity, and pydefect 0.10.1 for the correction"}, "notes": ["The remaining notes are on the crystal's structure and ground state.", "r²SCAN puts Cu's and Ag's filled d levels too high, so such a compound's gap is typically 0.6 to 1.1 eV too narrow, and can close."], "caution": "Some of these results are doubtful; see the notes after them.", "values": {"host_band_gap_eV": 2.9, "stable_charges": [1, -1], "transition_levels": [{"charges": "+1/-1", "above_valence_band_eV": 1.53, "below_conduction_band_eV": 1.37}], "formation_energy_with_fermi_level_at_valence_band_top_eV": {"+1": -0.14, "0": 1.55, "-1": 2.92}, "formation_energy_with_fermi_level_in_mid_gap_eV": 1.31, "growth_for_these_energies": {"favours_the_defect": "most", "chemical_potentials_from_elements_at_0_K_eV": {"Cl": -1.2, "S": -0.18}, "in_equilibrium_with": ["Cl₂ gas at 1000 K and 1 bar", "solid Ag₂PS₃ from the Materials Project"]}, "capture_of_a_carrier": {"charge_before": 0, "captures": "electron", "zero_phonon_line_eV": 1.53, "relaxation_energy_eV": 0.93, "mean_phonon_energy_meV": 29, "huang_rhys_factor": 32.4, "classical_barrier_to_nonradiative_capture_eV": 0.1, "emission_peak_if_radiative_eV": 0.6, "emission_width_at_300_K_eV": 0.54}}, "structure": {"cell": {"a": 10.881, "b": 6.547, "c": 16.333, "beta": 106.73}, "sites": [["Ag", "8f", 0.0394, 0.2153, 0.0538], ["Ag", "8f", 0.2421, 0.2084, 0.662], ["P", "8f", 0.1088, 0.1779, 0.8567], ["S", "4e", 0, -0.0024, 0.25], ["S", "8f", 0.0047, 0.3654, 0.5993], ["S", "8f", 0.1731, 0.064, 0.4359], ["S", "8f", 0.2439, 0.1786, 0.1766]], "relaxed_in": "r²SCAN", "starting_structure": "a measured one from the Crystallography Open Database"}, "ground_state": {"method": "r²SCAN", "program": "our DFT code", "energy_above_hull_meV_per_atom": 0, "magnetic_order": "none"}, "notes_on_the_results": {"notes": ["Charges from +1 to −1 were calculated, in a supercell of 78 atoms whose images lie 10.9 Å apart. There, at one mean-value k-point, away from Γ, VASP relaxed twelve defect structures with PBEsol, and then, with r²SCAN, the best at each charge that the defect held. A relaxation stops, often at its first step in the second functional, once it is predicted to gain under 4 meV more in the first or 8 meV in the second, and that gain is counted. One that runs out of steps may have up to 50 meV left. The size correction (after Kumagai and Oba) uses a static permittivity of 8.6 to 11.7 by axis. Of three sites it is on the one that is lowest at a charge of +1, by 0.06 and 0.67 eV in PBEsol. Its other charges were started only there, and on another site its levels may differ. Of the four sites that S has, only three were calculated.", "Aligned by the mean electrostatic potential, HSE06's valence-band top lies 0.48 eV below r²SCAN's, and its conduction-band bottom 0.23 eV above r²SCAN's, whose gap is 2.19 eV with the supercell's settings. Unless it is said below, a deep level stays put while those edges move, so its depth changes by that edge's shift.", "The level (+1/−1) takes more than one electron at once (negative U), and there the charge 0 lies 0.16 eV higher.", "At a charge of +1, it has 1 P at 2.04 Å, where S had 1 P at 2.01 Å and 2 Ag at 2.60 to 2.69 Å (of which 2 Ag are now 3.34 to 3.50 Å away), and one Ag atom has moved 1.1 Å away from the defect's site. At a charge of −1, it has 3 Ag at 2.49 to 2.65 Å and 1 P at 2.93 Å, where S had 1 P at 2.01 Å and 2 Ag at 2.60 to 2.69 Å, and lies 0.8 Å off the site.", "At a charge of 0 the defect can capture an electron from the conduction-band bottom, which frees 1.53 eV. The atoms then move, by 8.7 amu^½ Å in mass-weighted distance, and give 0.93 eV to phonons, so the emission peaks at 0.60 eV. Of that relaxation, 0.09 eV is the correction for the cell's size, mostly for the ions' polarisation beyond it. The motion and its forces are only those within the cell. By the forces that set off that motion, the phonons' mean energy is 29 meV, and so the Huang–Rhys factor is 32. That makes the band 0.38 eV wide at half its height in the cold, and 0.54 eV at 300 K. The two states' parabolas cross 0.10 eV up, which is the classical barrier to capture without light. Any error in HSE06's gap passes into these energies. This capture is at the level (0/−1), 1.37 eV above the valence-band top and 1.53 eV below the conduction-band bottom. That isn't among the levels above, since the state at a charge of 0 misses being stable by 0.16 eV where it comes nearest. In that state, with one unpaired electron and 73% of the atoms' spin on one P, one Cl and one S, it has 1 P at 2.60 Å and 3 Ag at 2.68 to 2.77 Å, where S had 1 P at 2.01 Å and 3 Ag at 2.60 to 2.90 Å, and lies 0.5 Å off the site. Stiff modes rule the phonons' mean energy, so the Huang–Rhys factor is a lower bound. The electron is taken from its band's edge, though by this method it first traps itself in this crystal, by 0.54 eV, which would lower the zero-phonon line by as much. In our tests in GaN, this method's emission peaks were 0.15 to 0.9 eV too low.", "Cl₂ is taken as no richer than at 1000 K and 1 bar, and all else is at 0 K. With the Fermi level less than 0.14 eV above the valence-band top its energy is below zero, so it would form until it had pushed the Fermi level back.", "Only the nearest neighbours are listed, so longer bonds may be left out. HSE06 often makes so wide a gap too narrow, by a few tenths of an eV or, in the widest, by over 2 eV, so levels may lie further from one edge or both than is given, and one just inside the true gap may be missed. The edges' error also passes into the formation energies of charged states, and of those with a shallow or localised carrier."], "on_the_method": {"known_error": "Twenty donors' levels were 0.15 eV from measured ones on average, but the seven deeper than 0.1 eV were 0.4 off and the worst 1.4; formation energies were 0.5 eV off for Schottky and Frenkel pairs, nearly all in halides, and a like calculation of neutral oxygen vacancies was 0.8 eV off."}}, "run_times": {"this_property": ["Our DFT code, r²SCAN single point (26 atoms, 15 k-points): 15 s on 4 vCPUs (AMD EPYC).", "Our DFT code, HSE06 single point with band energies (26 atoms, 15 k-points, bands at 2 k-points): 4.5 min on 16 vCPUs (AMD EPYC).", "Our DFT code, r²SCAN single point with band energies (26 atoms, 36 k-points, bands at 4 k-points): 11 s on 16 vCPUs (AMD EPYC).", "Our DFT code, r²SCAN DFPT Γ-point phonons, permittivity and Born charges with their ground state (26 atoms, 32 k-points, further k-points of its own for the field's response): 2.5 min on 16 vCPUs (AMD EPYC).", "pydefect, finite-size charge corrections, 18 runs: 2 to 4 s each on 4 vCPUs, summing to 46 s.", "Its runs, timed or not, include those on the perfect crystal, and any on an element, but not those behind its hull of competing phases."]}}